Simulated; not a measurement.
{"formula": "Ti8PtSn2", "space_group": "C2/m", "property": "Bader charges", "method": {"name": "r²SCAN, with Bader's analysis of the density", "program": "our DFT code", "known_error": "In our tests on over 100 crystals, our DFT code's and VASP's mean charges of an element differed by 0.01 e in the median, and by about 0.3 e at most, in perchlorates, where our DFT code's match a calculation with all the electrons."}, "notes": ["Sites are numbered by element in the order of the structure's list, and are given only where an element's atoms differ by 0.05 e or more.", "A Bader charge is not an oxidation state: in a salt it's usually smaller, and in an alloy it also counts how the atoms share the space.", "Our own script averages the atoms' charges, and gives any maximum of the density on a bond between two like atoms of a non-metal or metalloid to those atoms.", "Electrons between the atoms, as in an electride, count as an atom's unless the density has a maximum there.", "The values leave out spin–orbit coupling.", "The remaining notes are on the crystal's structure and ground state.", "r²SCAN can give a metal moments that are too large, or that the real one lacks, and can choose the wrong order."], "structure": {"cell": {"a": 15.506, "b": 4.704, "c": 5.328, "beta": 94.32}, "sites": [["Ti", "4i", 0.086, 0, 0.5534], ["Ti", "4i", 0.1613, 0, 0.1104], ["Ti", "4i", 0.2665, 0, 0.6631], ["Ti", "4i", 0.4568, 0, 0.7265], ["Pt", "2a", 0, 0, 0], ["Sn", "4i", 0.3478, 0, 0.1999]], "relaxed_in": "r²SCAN", "starting_structure": "a calculated one from the Alexandria database"}, "values": {"mean_charges_e": {"Ti": 0.66, "Pt": -2.29, "Sn": -1.48}, "charges_of_unlike_sites_e": {"Ti1": 0.69, "Ti2": 0.53, "Ti3": 0.62, "Ti4": 0.78}, "mean_basin_volumes_Å3": {"Ti": 14.1, "Pt": 26.7, "Sn": 27.2}}, "ground_state": {"method": "r²SCAN", "program": "our DFT code", "energy_above_hull_meV_per_atom": 87, "magnetic_order": "antiferromagnetic"}, "run_times": {"this_property": ["Our DFT code, r²SCAN single point with Bader charges (11 atoms, 480 k-points, spin-polarised): 2.0 min on 16 vCPUs (AMD EPYC)."]}}